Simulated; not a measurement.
{"formula": "CaLaMgNbO6", "space_group": "Cm", "property": "piezoelectric response", "method": {"name": "r²SCAN, from the Berry phases and stresses of strained cells, the Born charges and the vibrations at Γ, at 0 K", "program": "dft", "known_error": "In our tests of r²SCAN on three crystals like wurtzite, d₃₃ was 2 to 20% from the measured one, and a soft crystal's coefficients, or those whose electrons' and atoms' parts largely cancel, can be much further off."}, "notes": ["The coefficients are the independent ones of one domain, in Voigt's notation, with x along a and y in the plane of a and b. e is for a held strain, and d for a free crystal. Both change sign in the inverted crystal.", "The remaining notes are on the crystal's structure and ground state.", "In a wide-gap oxide of Ti, V, Nb, Ta, Mo or W, the gap in r²SCAN is typically 0 to 15% below the measured edge of absorption, by our tests."], "caution": "Some of these results are doubtful; see the notes after them.", "values": {"largest_longitudinal_e_C_per_m2": 0.89, "largest_longitudinal_d_pC_per_N": 7.1, "largest_shear_d_pC_per_N": 19.6, "size_of_hydrostatic_d_pC_per_N": 1.7, "largest_longitudinal_g_mV_m_per_N": 16.3, "largest_thickness_coupling_k2_percent": 0.7, "largest_shear_thickness_coupling_k2_percent": null, "largest_clamped_film_e31f_C_per_m2": 1.63, "largest_harvesting_figure_GPa": null, "e_C_per_m2": {"e11": 0.09, "e12": -0.1, "e13": -0.25, "e15": -0.21, "e24": 1.21, "e26": 0.59, "e31": -0.31, "e32": -0.17, "e33": -0.11, "e35": -0.19}, "d_pC_per_N": {"d11": 0.7, "d12": -0.3, "d13": -1.2, "d15": -2.6, "d24": 17.8, "d26": 8.2, "d31": -1.3, "d32": -0.3, "d33": 0.0, "d35": -2.6}, "elastic_constants_GPa": {"C11": 254, "C12": 85.3, "C13": 105, "C22": 268, "C23": 91.9, "C33": 290, "C44": 68.3, "C55": 84.0, "C66": 73.4, "C15": -19.8, "C25": -7.1, "C35": -19.0, "C46": -0.7}}, "structure": {"cell": {"a": 9.667, "b": 5.579, "c": 5.591, "beta": 125.25}, "sites": [["Ca", "2a", 0, 0, 0], ["La", "2a", 0.4983, 0, 0.4675], ["Mg", "2a", 0.7498, 0, 0.2305], ["Nb", "2a", 0.248, 0, 0.7293], ["O", "2a", 0.0082, 0, 0.5885], ["O", "2a", 0.4931, 0, 0.8812], ["O", "4b", 0.1979, 0.2443, 0.4315], ["O", "4b", 0.3032, 0.2488, 0.0255]], "relaxed_in": "r²SCAN", "starting_structure": "a calculated one from the Alexandria database"}, "ground_state": {"method": "r²SCAN", "program": "dft", "energy_above_hull_meV_per_atom": 6, "magnetic_order": "none"}, "notes_on_the_results": {"notes": ["The longitudinal e is largest in size along (x, y, z) = (0.18, 0.84, 0.51), at +0.89 C/m². Of that, −0.02 comes from the electrons with the atoms held, and +0.91 from the atoms' shifts, to which the vibration at 77 cm⁻¹ (67% O and 30% Ca, by kinetic energy) gives +1.44.", "A plate's most nearly longitudinal thickness vibration has a coupling k² of up to 0.7%, with the plate's normal along (x, y, z) = (0.18, 0.80, 0.58). Along it, the static permittivity with the cell held is 47.5, and the stiffness against stretching is 247 GPa. A shear thickness vibration's k² is too unsure to count as a result, since a small error in the forces would change it by more than a quarter.", "In a film that its substrate holds in the plane, the transverse coefficient e₃₁,f, which is the charge on its faces for a stretch in the plane, is up to 1.63 C/m² in size, with the film's normal along (x, y, z) = (0.28, 0.83, 0.48). With that normal, e₃₁,f is −1.63 C/m² for a stretch along (x, y, z) = (0.39, −0.56, 0.73), against −0.39 for one across that. Of the −1.63, +0.06 comes from the electrons with the atoms held, and −1.69 from the atoms' shifts, to which the vibration at 77 cm⁻¹ (67% O and 30% Ca, by kinetic energy) gives −2.13. Its square over the permittivity is too unsure to count as a result, since a small error in the forces would change that by more than a quarter.", "In size, the largest longitudinal d is 7.1 pC/N, along (x, y, z) = (0.18, 0.83, 0.53). The largest voltage coefficient g of a plate with electrodes on its faces, which is d over the free crystal's permittivity, both along its normal, is 16.3 mV m/N, along (x, y, z) = (0.12, 0.75, 0.65). The largest shear coefficient of any cut is 19.6 pC/N in size, with the field along b, and the shear in a plane that contains the field. The hydrostatic coefficient, which is the polarisation that an equal pressure on all sides gives, is 1.7 pC/N in size.", "Those oversensitive figures came out as follows: the shear k² 4.4% and e₃₁,f²/ε 6.1 GPa."]}, "run_times": {"this_property": ["r²SCAN DFPT Γ-point phonons, permittivity and Born charges with their ground state (10 atoms, 4×4×4 k-mesh, further k-points of its own for the field's response): 22 s on 16 vCPUs (Intel Xeon).", "r²SCAN DFPT Γ-point phonons with their ground state (10 atoms, 300 k-points): 31 s on 16 vCPUs (AMD EPYC).", "r²SCAN single point with Berry-phase polarisation, 9 runs (10 atoms, 5×5×5 k-mesh): 19 to 31 s each on 4 vCPUs (Intel Xeon), summing to 3.8 min.", "Together these used 29 vCPU-minutes."]}}